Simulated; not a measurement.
{"formula": "LiCaP", "space_group": "Pnma", "property": "elastic stiffness", "method": {"name": "r²SCAN, from the stresses under strains of about 1% with the atoms relaxed, at 0 K", "program": "dft", "known_error": "In our tests of r²SCAN on semiconductors and insulators without moments, the bulk modulus was typically 6% from the measured one (167 crystals), and the shear modulus 4%, mostly too high (57)."}, "notes": ["The constants are the independent ones, in Voigt's notation, with x along a and y in the plane of a and b.", "The first three moduli are a polycrystal's, as Hill's means of Reuss's and Voigt's bounds, and they give the sound speeds and the Debye temperature. The hydrostatic bulk modulus is a single crystal's, in the limit of zero pressure. The minimum conductivity is Cahill's estimate of what vibrations alone would carry in the same solid fully disordered, at high temperature, and isn't the crystal's.", "An elastically stable crystal can still have unstable vibrations.", "The remaining notes are on the crystal's structure and ground state.", "The gap in r²SCAN is typically 20 to 30% too narrow, by our tests."], "caution": "The crystal's structure or ground state is in some doubt; see the notes after the results.", "structure": {"cell": {"a": 7.057, "b": 4.191, "c": 7.711}, "sites": [["Li", "4c", 0.1465, 0.25, 0.0677], ["Ca", "4c", 0.0151, 0.25, 0.6967], ["P", "4c", 0.2688, 0.25, 0.3971]], "relaxed_in": "r²SCAN", "starting_structure": "a calculated one from the Materials Project"}, "values": {"bulk_modulus_GPa": 50.8, "shear_modulus_GPa": 40.2, "young_modulus_GPa": 95.4, "poisson_ratio": 0.19, "elastically_stable": true, "elastic_constants_GPa": {"C11": 121, "C12": 22.6, "C13": 19.8, "C22": 124, "C23": 43.0, "C33": 63.4, "C44": 53.8, "C55": 37.5, "C66": 49.0}, "density_g_per_cm3": 2.27, "hydrostatic_bulk_modulus_GPa": 48.4, "bulk_modulus_bounds_GPa": [48.4, 53.1], "shear_modulus_bounds_GPa": [37.6, 42.9], "universal_anisotropy_index": 0.81, "bulk_over_shear_modulus": 1.26, "young_moduli_along_x_y_z_GPa": [114, 93.6, 47.2], "linear_compressibilities_along_x_y_z_per_TPa": [5.78, 2.85, 12.0], "longitudinal_sound_speed_km_per_s": 6.78, "transverse_sound_speed_km_per_s": 4.21, "mean_sound_speed_km_per_s": 4.64, "debye_temperature_K": 517, "minimum_lattice_thermal_conductivity_W_per_m_K": 1.2}, "ground_state": {"method": "r²SCAN", "program": "dft", "energy_above_hull_meV_per_atom": 0, "magnetic_order": "none"}, "notes_on_the_results": {"notes": ["The remaining notes are on the crystal's structure and ground state.", "Only estimates put some other structures of this formula higher, so one may still be lower. They rest partly on a stored DFT result in the DFT code's r²SCAN+rVV10, shifted by a fit to the scale of the DFT code's r²SCAN, and partly on a structure that a learned potential relaxed, and DFT didn't."]}, "run_times": {"this_property": ["r²SCAN relaxation in a fixed cell for the elastic constants, 5 runs (12 atoms, 90 k-points): from 7 s to 13 s (both of those: 4 steps) on 16 vCPUs (AMD EPYC), summing to 52 s.", "r²SCAN relaxation in a fixed cell for the elastic constants, 2 runs (12 atoms, 90 k-points): 12 s (4 steps) and 17 s (1 step) on 4 vCPUs (Intel Xeon).", "Together these used 16 vCPU-minutes."]}}